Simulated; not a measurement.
{"formula": "Sr2MnPd4As3", "space_group": "P-4m2", "property": "electric field gradients and quadrupole couplings", "method": {"name": "r²SCAN", "program": "our DFT code", "known_error": "In our tests on 74 crystals, none a known magnet or with a U, 83 quadrupole couplings lay typically 10% from the measured ones, but small ones can be far off, and in four salts with nearly degenerate d orbitals Fe's Mössbauer splittings were mostly 1.6 to 3 times too large."}, "notes": ["The gradients are for atoms at rest. Vzz is the tensor's principal value of largest size. A coupling is the size of eQVzz/h, for the isotope's tabulated quadrupole moment Q (Stone, IAEA, INDC(NDS)-0833, 2021). A site's number counts its element's sites in the structure's order.", "The gradients are those of the magnetic state, whose order, uneven filling of the orbitals or slight distortion can give a site a gradient or an asymmetry that the structure's symmetry forbids. Where it makes a site's atoms differ, the largest is given. An NQR line leaves out the hyperfine field of that order, which would split it.", "The remaining notes are on the crystal's structure and ground state.", "r²SCAN can give a metal moments that are too large, or that the real one lacks, and can choose the wrong order."], "caution": "Some of these results are doubtful; see the notes after them.", "values": {"sites": {"Sr": {"Vzz_1e21_V_per_m2": 1.35, "asymmetry": 0.74, "isotope": "87Sr", "quadrupole_coupling_size_MHz": 9.99, "highest_NQR_line_MHz": 1.59}, "Mn": {"Vzz_1e21_V_per_m2": 2.58, "asymmetry": 0.0, "isotope": "55Mn", "quadrupole_coupling_size_MHz": 20.6, "highest_NQR_line_MHz": 6.18}, "Pd1": {"Vzz_1e21_V_per_m2": null}, "Pd2": {"Vzz_1e21_V_per_m2": null}, "Pd3": {"Vzz_1e21_V_per_m2": null}, "As1": {"Vzz_1e21_V_per_m2": -1.99, "asymmetry": 0.0, "Vzz_axis": "along c", "isotope": "75As", "quadrupole_coupling_size_MHz": 15.0, "highest_NQR_line_MHz": 7.5}, "As2": {"Vzz_1e21_V_per_m2": 1.81, "asymmetry": 0.6, "Vzz_axis": "along c (towards a neighbouring Pd)", "isotope": "75As", "quadrupole_coupling_size_MHz": 13.6, "highest_NQR_line_MHz": 7.19}}}, "structure": {"cell": {"a": 4.354, "c": 10.467}, "sites": [["Sr", "2g", 0, 0.5, 0.2577], ["Mn", "1a", 0, 0, 0], ["Pd", "1c", 0.5, 0.5, 0.5], ["Pd", "1d", 0, 0, 0.5], ["Pd", "2g", 0, 0.5, 0.8692], ["As", "1b", 0.5, 0.5, 0], ["As", "2g", 0, 0.5, 0.6303]], "relaxed_in": "r²SCAN", "starting_structure": "a calculated one from the Alexandria database"}, "ground_state": {"method": "r²SCAN", "program": "our DFT code", "energy_above_hull_meV_per_atom": 84, "magnetic_order": "antiferromagnetic"}, "repeats": [{"of": "a calculation of field gradients", "report": ["Where the record gives no value, any figure that this repeat has for it isn't a value either.", "Electric field gradients at As, by VASP in r²SCAN, for the crystal at rest. Vzz is the tensor's principal value of largest size, in 10²¹ V/m², and η its asymmetry. C_Q is the size of eQVzz/h, for ⁷⁵As, which has spin 3/2 and Q = +311 mb. Every atom is held where it was in our DFT code's calculation of the field gradients.", "As1: Vzz = −1.84 along c and η = 0, so ⁷⁵As has C_Q = 13.8 MHz and its NQR line at 6.90 MHz.", "As2: Vzz = +1.67 along c (towards a neighbouring Pd) and η = 0.62, so ⁷⁵As has C_Q = 12.5 MHz and its NQR line at 6.66 MHz. A coarser mesh of k-points changes it by 6%.", "Of these sites As1 counts, since its gradient is the largest.", "Vzz at other sites: Sr +1.42 (with η = 0.82, so of unsure sign), Mn +2.42, Pd1 +2.70, Pd2 +2.85, Pd3 +12.1. Vzz at Pd is unsure, since it's what is left of large parts that cancel, on which our codes have disagreed.", "In our tests in r²SCAN, gradients of over 10²¹ V/m² differed between the two codes by 2.5% in the median, and by 14% or more at one site in ten.", "The number of sites follows from the structure, which the repeat holds, so it isn't checked."]}], "notes_on_the_results": {"notes": ["In 10²¹ V/m², Vzz comes out as +3.18 (asymmetry 0.00) at Pd1, +3.25 (asymmetry 0.00) at Pd2 and +12.7 (asymmetry 0.12) at Pd3. That isn't given as a value, since it's what is left of large parts that cancel, on which our codes have disagreed.", "At As2, a coarser mesh of k-points changes the gradient by 6%.", "By Löwdin's projections, As1's p orbital along the axis of Vzz holds 1.27 electrons, and the two across it 1.31 each on average; As2's p orbital along the axis of Vzz holds 1.21 electrons, and the two across it 1.25 each on average. These counts move charge from anions to cations, so they compare only between sites with like neighbours, and to about 0.03 electron. In our tests an imbalance of under 0.2 electron followed the gradient poorly.", "At Sr and Mn, a coarser mesh of k-points may change the gradient by up to a quarter, or by 0.04 × 10²¹ V/m² where it is small."]}, "run_times": {"this_property": ["Our DFT code, r²SCAN single point with electric field gradients, 2 runs (20 atoms, spin-polarised): 2.0 min (216 k-points) and 4.0 min (486 k-points) on 16 vCPUs (Intel Xeon).", "Our DFT code, r²SCAN single point (20 atoms, 216 k-points, spin-polarised): 3.5 min on 16 vCPUs (Intel Xeon).", "Together these used 2.5 vCPU-hours."]}}